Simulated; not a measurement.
{"material": "amorphous SiO₂/largely crystalline HfO₂ with an oxide layer of 75% W and 25% Nb", "family": "dipole layers between amorphous silica and largely crystalline hafnia", "design": {"dopant": "W", "codopant": "Nb", "share": 25}, "added_cations_1e14_per_cm2": {"Nb": 1.81, "W": 5.44}, "method": "Learned potentials made this structure. NEP89 quenched the two films, and PET-MAD relaxed them, and then, with every mass set to 25 u, melted the middle of the stack at 5000 K, held it at 3200 K for 4.5 ps, cooled it to 1400 K in 9 ps and then to 100 K, and relaxed it. r²SCAN at 500 eV (PAW, Γ point, dipole correction) then relaxed it for up to 12 steps, towards 0.12 eV/Å. Atoms tagged 0 stayed where the potentials put them, and those tagged 2 moved as one body. The undoped stacks' and crystalline oxides' values were calculated beforehand in the DFT code, with the same PAW files. A threshold shift is the vacuum step of a blank, which is the same stack with a layer of HfO₂, less this stack's.", "check_against_measurements": "This method missed its check: for six elements, differences between mean shifts were 0.32 V off, where 0.25 was allowed and predicting no change gives 0.44. That supports a large change's direction, and not its size. The other quantities are unchecked. No measured shift was compared for Nb. No measured shift was compared for W.", "limits": "There is no silicon channel, gate metal or fixed charge, and the layer was put at the interface by hand. The potentials have no explicit long-range electrostatics. PET-MAD's energies favour large dipoles more than r²SCAN's do, so it probably exaggerates differences between layers. The slab's free faces can set its gap. The melt's height is fixed by an assumed volume for each oxide, which the added thickness mostly repeats.", "note": "This is one small glass. Its step scatters from glass to glass by 0.6 to 1.2 V, depending on the layer, so only the mean of many is a prediction. A state's shares are as the DFT code divides it among the atoms, and another division would give other shares.", "zero_of_the_shifts": "The blank only adds HfO₂ to HfO₂, which should shift nothing, yet its vacuum step lies 0.26 ± 0.05 V from that of the stack with no layer, for an unknown cause. So the zero of these shifts is unsure by about that much, and those from the blank were mostly more negative than the measured ones. This layer's mean shift is negative from the blank and positive from the stack with no layer, so the calculation doesn't show which way it moves a threshold.", "threshold_shift_of_all_cells_V": {"mean": -0.154, "standard_error": 0.077, "cells": 127, "mean_from_the_stack_with_no_layer": 0.11}, "r2SCAN": {"vacuum_step_hafnia_less_silica_eV": -2.146, "slab_gap_eV": 2.848, "highest_filled_state_shares": {"O": 0.96, "Si": 0.03, "Hf": 0.0, "W": 0.01, "Nb": 0.0}, "lowest_empty_state_shares": {"O": 0.39, "Si": 0.0, "Hf": 0.04, "W": 0.57, "Nb": 0.01}, "threshold_shift_V": 1.119, "largest_force_left_eV_per_angstrom": 0.093, "dopants": {"Nb": {"effective_coordination_number": 4.15, "oxygen_bond_angstrom": 1.888, "share_of_its_oxygens_on_Si": 0.0, "share_of_its_oxygens_on_Hf": 0.8}, "W": {"effective_coordination_number": 4.64, "oxygen_bond_angstrom": 1.843, "share_of_its_oxygens_on_Si": 0.19, "share_of_its_oxygens_on_Hf": 0.5}}, "Si_O_Si_bridges": 44, "oxygens_on_one_Si": 8, "O_O_bonds": 0}, "structure_from_the_learned_potentials": {"cell_angstrom": [10.5, 10.5, 31.0], "elements": "O Si O Si O O O O O O Si O Si O O O O Si O Si O O O Si O O Si O O O O Si Si Si O O Si O Si O O O O O O O Si Si Si O Si O Si Si O Si O O O O Si O Si Si O O O O O O Si O O Hf O O O O O O O Hf O O Hf O O Hf Hf Hf Hf O O O O O Hf O O O O O Hf O Hf Hf Hf O Hf O Hf Hf O O O Hf O Hf Hf O O O O Hf O O O O O O Hf O O Hf O O Hf O O Hf Hf O O O O W W O O O O O O O O O W O O W O Nb O W O Nb O O O O O O W O O", "tags": "1000110001011011010110111001100111110001110011100010011110000100000001001121121222111222111222112121122121211221121121122122122221122211211222111111111111111111111111111111111", "positions_angstrom": [[3.023, 3.669, 12.324], [8.499, 0.38, 6.685], [6.005, 5.307, 8.278], [9.253, 5.872, 7.22], [7.04, 2.095, 12.283], [6.958, 3.712, 10.173], [2.183, 1.842, 8.466], [8.112, 10.235, 8.128], [0.698, 2.908, 6.546], [6.241, 8.99, 9.533], [9.8, 2.844, 7.393], [9.891, 6.102, 10.986], [0.983, 1.78, 9.542], [5.594, 0.103, 7.659], [10.19, 7.597, 18.179], [9.016, 0.586, 11.303], [1.512, 9.627, 8.135], [6.506, 8.506, 11.048], [10.091, 1.973, 8.729], [9.118, 7.247, 10.11], [4.38, 4.171, 10.031], [7.318, 10.379, 5.673], [6.73, 0.998, 9.985], [4.105, 4.61, 11.585], [6.909, 9.799, 11.976], [7.854, 5.862, 6.388], [1.434, 7.113, 6.371], [7.228, 6.803, 15.162], [2.908, 8.221, 10.074], [1.994, 0.681, 6.106], [9.397, 4.352, 7.759], [4.167, 4.974, 17.372], [10.239, 10.049, 11.088], [1.499, 3.142, 12.169], [4.196, 6.131, 16.273], [5.154, 7.912, 11.643], [5.011, 2.874, 6.47], [5.503, 6.865, 6.17], [4.252, 7.87, 6.178], [7.672, 7.382, 10.878], [9.526, 6.189, 13.69], [0.893, 0.365, 10.297], [9.069, 6.907, 8.484], [4.816, 9.271, 5.462], [9.843, 8.693, 10.297], [3.44, 6.097, 11.645], [6.95, 3.662, 11.804], [2.5, 8.381, 8.526], [2.096, 2.129, 6.862], [8.59, 2.023, 6.663], [3.548, 7.716, 11.497], [5.71, 4.23, 5.889], [5.738, 3.947, 9.154], [9.677, 5.23, 12.35], [8.284, 4.416, 12.271], [7.414, 0.762, 11.446], [1.19, 2.972, 10.588], [1.685, 7.072, 7.99], [0.053, 6.23, 6.252], [9.991, 10.393, 6.379], [1.025, 9.971, 6.604], [5.575, 4.398, 12.308], [6.66, 10.376, 8.841], [6.28, 5.552, 6.676], [3.852, 8.416, 7.645], [5.303, 1.534, 5.588], [3.381, 3.003, 6.436], [5.571, 2.79, 8.015], [1.128, 8.597, 5.776], [1.361, 1.71, 12.912], [5.718, 0.02, 6.036], [2.946, 6.941, 5.685], [3.043, 3.833, 17.353], [6.963, 8.069, 21.749], [6.408, 9.222, 23.718], [0.973, 1.297, 17.808], [6.87, 0.902, 19.032], [6.406, 3.975, 23.719], [1.245, 5.193, 21.826], [8.159, 3.649, 25.53], [8.158, 8.901, 25.531], [4.656, 5.09, 24.013], [4.816, 2.317, 18.622], [9.3, 0.41, 16.829], [2.927, 5.426, 20.709], [9.907, 9.223, 23.715], [1.165, 1.207, 25.478], [8.157, 10.338, 24.005], [8.124, 7.123, 18.874], [3.479, 1.908, 21.557], [5.553, 7.595, 16.036], [9.91, 1.249, 23.524], [4.659, 1.207, 25.477], [2.905, 3.976, 23.72], [3.486, 7.506, 20.686], [2.934, 0.831, 20.053], [4.659, 10.337, 24.006], [3.478, 0.71, 17.108], [1.156, 3.647, 25.538], [0.245, 3.842, 17.892], [4.126, 8.608, 17.631], [6.408, 6.5, 23.528], [2.907, 7.753, 25.11], [6.454, 6.506, 20.379], [2.907, 2.5, 25.105], [2.753, 2.176, 18.487], [9.908, 2.503, 25.106], [8.373, 2.761, 17.588], [10.08, 6.307, 21.434], [1.153, 8.9, 25.532], [1.157, 5.088, 24.012], [6.529, 0.798, 21.091], [6.619, 9.38, 16.272], [2.91, 1.253, 23.518], [4.631, 5.062, 21.832], [2.154, 9.146, 20.934], [4.653, 3.647, 25.534], [4.91, 7.622, 19.266], [10.494, 9.662, 18.21], [9.911, 3.972, 23.719], [8.15, 1.21, 25.475], [5.397, 2.552, 21.334], [1.164, 6.46, 25.482], [1.156, 10.339, 24.004], [7.875, 9.999, 21.933], [2.912, 6.503, 23.525], [2.906, 9.228, 23.723], [9.907, 6.499, 23.528], [8.159, 6.459, 25.483], [4.24, 5.643, 18.897], [6.489, 4.385, 21.217], [6.406, 1.25, 23.519], [4.659, 8.897, 25.531], [6.408, 7.751, 25.11], [9.876, 0.302, 19.747], [8.201, 5.16, 21.952], [9.908, 7.755, 25.107], [1.662, 9.245, 19.12], [4.633, 0.163, 21.926], [6.406, 2.502, 25.103], [8.159, 5.089, 24.01], [4.658, 6.456, 25.487], [1.076, 0.044, 21.949], [0.817, 7.806, 21.329], [6.365, 7.215, 17.87], [3.123, 9.652, 16.323], [10.06, 2.31, 17.063], [0.169, 5.878, 16.136], [5.961, 9.034, 20.362], [0.478, 2.616, 21.014], [2.791, 8.595, 12.625], [10.378, 2.637, 15.436], [0.469, 9.735, 12.496], [8.571, 5.823, 17.31], [4.195, 8.737, 15.117], [2.933, 3.44, 20.219], [6.369, 2.811, 17.946], [2.653, 0.078, 14.644], [8.115, 2.078, 21.359], [0.162, 5.75, 17.987], [1.659, 5.883, 18.94], [7.468, 0.032, 17.354], [5.649, 4.219, 17.044], [2.214, 10.456, 12.89], [0.424, 4.256, 12.656], [9.912, 1.297, 21.338], [6.467, 1.545, 16.571], [8.239, 4.226, 15.113], [1.436, 9.184, 16.566], [3.462, 0.518, 11.866], [9.535, 5.599, 19.562], [8.653, 7.721, 20.851], [8.748, 5.809, 15.366], [8.306, 9.097, 18.392], [6.931, 3.844, 19.393]]}, "structure_after_r2SCAN": {"cell_angstrom": [10.5, 10.5, 31.0], "elements": "O Si O Si O O O O O O Si O Si O O O O Si O Si O O O Si O O Si O O O O Si Si Si O O Si O Si O O O O O O O Si Si Si O Si O Si Si O Si O O O O Si O Si Si O O O O O O Si O O Hf O O O O O O O Hf O O Hf O O Hf Hf Hf Hf O O O O O Hf O O O O O Hf O Hf Hf Hf O Hf O Hf Hf O O O Hf O Hf Hf O O O O Hf O O O O O O Hf O O Hf O O Hf O O Hf Hf O O O O W W O O O O O O O O O W O O W O Nb O W O Nb O O O O O O W O O", "tags": "1000110001011011010110111001100111110001110011100010011110000100000001001121121222111222111222112121122121211221121121122122122221122211211222111111111111111111111111111111111", "positions_angstrom": [[3.051, 3.63, 12.326], [8.499, 0.38, 6.685], [6.005, 5.307, 8.278], [9.253, 5.872, 7.22], [7.054, 2.078, 12.284], [6.96, 3.703, 10.172], [2.183, 1.842, 8.466], [8.112, 10.235, 8.128], [0.698, 2.908, 6.546], [6.253, 8.982, 9.524], [9.8, 2.844, 7.393], [9.899, 6.074, 10.979], [0.983, 1.762, 9.537], [5.594, 0.103, 7.659], [10.337, 7.422, 18.184], [9.024, 0.559, 11.313], [1.512, 9.627, 8.135], [6.508, 8.49, 11.033], [10.091, 1.973, 8.729], [9.124, 7.23, 10.11], [4.386, 4.16, 10.037], [7.318, 10.379, 5.673], [6.732, 0.986, 9.995], [4.122, 4.586, 11.592], [6.913, 9.776, 11.97], [7.854, 5.862, 6.388], [1.434, 7.113, 6.371], [7.362, 6.638, 15.192], [2.904, 8.2, 10.074], [1.994, 0.681, 6.106], [9.397, 4.352, 7.759], [4.328, 4.802, 17.374], [10.254, 10.029, 11.099], [1.532, 3.095, 12.168], [4.349, 5.967, 16.281], [5.152, 7.894, 11.62], [5.011, 2.874, 6.47], [5.503, 6.865, 6.17], [4.252, 7.87, 6.178], [7.676, 7.364, 10.873], [9.614, 6.122, 13.696], [0.902, 0.35, 10.305], [9.069, 6.907, 8.484], [4.816, 9.271, 5.462], [9.854, 8.67, 10.312], [3.451, 6.068, 11.656], [6.964, 3.644, 11.8], [2.5, 8.381, 8.526], [2.096, 2.129, 6.862], [8.59, 2.023, 6.663], [3.55, 7.682, 11.486], [5.71, 4.23, 5.889], [5.738, 3.947, 9.154], [9.708, 5.185, 12.332], [8.3, 4.399, 12.268], [7.423, 0.74, 11.447], [1.208, 2.937, 10.594], [1.685, 7.072, 7.99], [0.053, 6.23, 6.252], [9.991, 10.393, 6.379], [1.025, 9.971, 6.604], [5.593, 4.384, 12.315], [6.66, 10.376, 8.841], [6.28, 5.552, 6.676], [3.852, 8.416, 7.645], [5.303, 1.534, 5.588], [3.381, 3.003, 6.436], [5.571, 2.79, 8.015], [1.128, 8.597, 5.776], [1.417, 1.66, 12.918], [5.718, 0.02, 6.036], [2.946, 6.941, 5.685], [3.205, 3.66, 17.36], [7.092, 7.898, 21.739], [6.558, 9.046, 23.721], [1.138, 1.128, 17.829], [7.035, 0.726, 19.024], [6.556, 3.799, 23.722], [1.391, 5.021, 21.828], [8.308, 3.473, 25.533], [8.308, 8.724, 25.534], [4.806, 4.913, 24.016], [4.979, 2.134, 18.631], [9.479, 0.23, 16.824], [3.078, 5.249, 20.711], [10.057, 9.047, 23.717], [1.314, 1.031, 25.48], [8.306, 10.162, 24.007], [8.261, 6.947, 18.866], [3.637, 1.721, 21.553], [5.68, 7.439, 16.022], [10.06, 1.072, 23.526], [4.808, 1.031, 25.48], [3.054, 3.8, 23.723], [3.642, 7.333, 20.683], [3.102, 0.66, 20.044], [4.808, 10.161, 24.008], [3.631, 0.552, 17.074], [1.305, 3.471, 25.541], [0.407, 3.675, 17.91], [4.249, 8.456, 17.609], [6.557, 6.323, 23.531], [3.056, 7.577, 25.112], [6.586, 6.325, 20.375], [3.056, 2.324, 25.108], [2.924, 2.0, 18.479], [10.057, 2.326, 25.108], [8.537, 2.569, 17.599], [10.219, 6.127, 21.435], [1.303, 8.724, 25.535], [1.307, 4.911, 24.015], [6.683, 0.621, 21.072], [6.734, 9.23, 16.294], [3.06, 1.077, 23.52], [4.768, 4.884, 21.839], [2.307, 8.95, 20.947], [4.803, 3.471, 25.536], [5.038, 7.461, 19.229], [10.661, 9.468, 18.199], [10.06, 3.796, 23.722], [8.3, 1.034, 25.478], [5.555, 2.369, 21.316], [1.313, 6.283, 25.484], [1.306, 10.163, 24.007], [8.008, 9.803, 21.937], [3.062, 6.327, 23.528], [3.056, 9.051, 23.726], [10.057, 6.323, 23.531], [8.309, 6.283, 25.486], [4.4, 5.47, 18.899], [6.626, 4.238, 21.203], [6.555, 1.073, 23.522], [4.808, 8.72, 25.534], [6.558, 7.575, 25.112], [10.027, 0.102, 19.745], [8.348, 4.977, 21.953], [10.057, 7.579, 25.11], [1.807, 9.055, 19.14], [4.787, -0.026, 21.929], [6.555, 2.326, 25.106], [8.309, 4.913, 24.013], [4.807, 6.28, 25.49], [1.25, -0.121, 21.95], [0.959, 7.637, 21.36], [6.505, 7.05, 17.86], [3.258, 9.508, 16.271], [10.224, 2.134, 17.084], [0.305, 5.702, 16.136], [6.111, 8.853, 20.339], [0.603, 2.442, 20.953], [2.778, 8.542, 12.621], [10.538, 2.475, 15.46], [0.488, 9.709, 12.506], [8.718, 5.645, 17.315], [4.324, 8.572, 15.081], [3.094, 3.264, 20.235], [6.527, 2.638, 17.947], [2.742, -0.04, 14.638], [8.28, 1.858, 21.364], [0.313, 5.575, 17.99], [1.814, 5.722, 18.934], [7.636, -0.141, 17.347], [5.806, 4.048, 17.054], [2.252, 10.404, 12.878], [0.445, 4.202, 12.649], [10.078, 1.109, 21.328], [6.652, 1.396, 16.569], [8.38, 4.066, 15.088], [1.583, 9.009, 16.559], [3.506, 0.442, 11.856], [9.688, 5.427, 19.56], [8.784, 7.529, 20.848], [8.887, 5.647, 15.364], [8.451, 8.918, 18.371], [7.097, 3.658, 19.4]]}, "run_times": ["melt and quench of 2 cells with the learned potential PET-MAD, 64 runs (175 atoms): 2,221 to 6,387 s each on 4 vCPUs (AMD EPYC, Intel Xeon).", "r²SCAN relaxation, 128 runs (175 atoms): 112 to 1,471 s each on 16 vCPUs (AMD EPYC, Intel Xeon).", "HSE06 single point, 4 runs (175 atoms): 628 to 1,194 s each on 16 vCPUs (AMD EPYC, Intel Xeon)."]}